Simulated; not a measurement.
{"formula": "CrWO4", "space_group": "P2_1/c", "property": "band gap", "method": {"name": "HSE06, without phonons or spin–orbit coupling", "program": "dft", "known_error": "In our tests HSE06 and r²SCAN disagreed on which magnets are half-metals, as on Co₂MnSi and Co₂FeSi, and we have no test of one spin's gap against measurement."}, "notes": ["HSE06 exaggerates a metal's splitting of the spins, and can make a half-metal of one that really has no such gap, or no moments.", "The calculation keeps the crystal's symmetry, so it could miss a gap that needs orbitals or charges to order, or atoms to pair.", "Spin–orbit coupling, which is left out, can open a gap in a partly filled 4d or 5d shell.", "An atomic sphere holds only a third to three quarters of a 4d or 5d ion's spin.", "The remaining notes are on the crystal's structure and ground state.", "The gap in r²SCAN+U may be too narrow, but a U on Mo or W can also open a gap in a crystal that is really a metal.", "The magnetic orders were compared without spin–orbit coupling, which is strong on W, and can change which is lowest.", "r²SCAN+U can choose the wrong magnetic order, or give one to a crystal that really has none."], "values": {"band_gap_eV": 0.0, "gap_of_one_spin_eV": 3.27, "sizes_of_the_largest_moments_within_atomic_spheres_μB": {"Cr": 2.53, "W": 0.48}}, "structure": {"cell": {"a": 5.51, "b": 4.559, "c": 5.533, "beta": 112.28}, "sites": [["Cr", "2a", 0, 0, 0], ["W", "2d", 0.5, 0, 0.5], ["O", "4e", 0.1564, 0.1909, 0.3491], ["O", "4e", 0.3494, 0.6994, 0.6507]], "relaxed_in": "r²SCAN+U (U = 1 eV on Cr and 3 eV on W)", "starting_structure": "a calculated one from the Alexandria database"}, "ground_state": {"method": "r²SCAN+U", "program": "dft", "energy_above_hull_meV_per_atom": 34, "band_gap_eV": 0.29, "band_gap_with_spin_orbit_eV": 0.34, "magnetic_order": "ferromagnetic"}, "notes_on_the_results": {"notes": ["The valence and conduction bands overlap, by at least 0.05 eV.", "It is a half-metal in HSE06: the minority spin has a gap of 3.27 eV, with the Fermi level about 2.6 eV above the gap's lower edge.", "In r²SCAN+U it isn't a half-metal.", "The remaining notes are on the crystal's structure and ground state.", "The crystal lies 34 meV per atom above another structure of this formula, one from the Materials Project in space group Cmmm."]}, "run_times": {"this_property": ["HSE06 single point with band energies, 2 runs (12 atoms, 75 k-points, bands at 5 k-points, spin-polarised): 38 to 42 s each on 16 vCPUs (AMD EPYC).", "PBEsol+U single point, 6 runs (12 atoms, 24 k-points, spin-polarised): 7 to 10 s each on 4 vCPUs (AMD EPYC), summing to 49 s.", "PBEsol+U search for the lowest filling of the orbitals (12 atoms, 24 k-points, spin-polarised, light settings): 43 s on 4 vCPUs (AMD EPYC).", "Together these used 27 vCPU-minutes."]}}